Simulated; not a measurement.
{"material": "amorphous La₀.₇Nb₀.₃O₁.₈ on monolayer MoS₂", "family": "amorphous insulators on monolayer channels", "design": {"channel": "MoS2", "host": "La", "guest": "Nb", "share": 0.3, "nitrogen": 0}, "what": "one periodic stack of amorphous La₀.₇Nb₀.₃O₁.₈ and monolayer MoS₂, with two interfaces", "formula": "La25Mo12Nb11H8O69S24", "method": "A stack is periodic, with one perfect trigonal prismatic sheet of 12 formula units between the two faces of a film of the insulator. The film was melted and quenched alone by the learned potential PET-MAD, with every mass set to 25 u, and four hydrogens on each face, which extra anions balance (two H₂O in an oxide). Restraints kept it within 21 Å, the anions apart, and each hydrogen on an anion near its face. That potential, with D3's dispersion, laid the sheet on the film and set the stack's height. Then r²SCAN+rVV10 relaxed its atoms for up to about eight steps at Γ, and r²SCAN at one other k-point lined up the sheet and the film's middle by the potentials at their atoms. The insulator's edges are medians over 6 cells of the glass alone, which PET-MAD quenched and r²SCAN relaxed. They are from PBE0 with 1/ε∞ of exact exchange, in one snapshot of PET-MAD's zero-point and 300 K vibrations. The sheet is cut from the 2H crystal, as r²SCAN+rVV10 relaxes that. Its edges are the free sheet's in HSE06, each moved as spin–orbit coupling moves r²SCAN's. The code is our DFT code, but for the crystal, the spin–orbit shifts and the glass's ε∞, which are VASP's.", "check_against_measurements": {"summary": "This method failed its check, against 20 barriers for holes by photoemission on MoS₂ and WS₂ of one or more layers. A change of insulator was 1.31 eV off (root mean square), where 0.5 was allowed and predicting no change gives 1.28. The values were 1.0 eV off, and the worst, one each of TiO₂ and ZnO, 2.5 eV. Three changes of channel on silica were 0.95 eV off, against 0.57. Six conduction edges by internal photoemission were from 0.4 eV too low to 1.4 eV too high. These figures are from before hydrogen was tethered to the anions in the melt. The channel's gap, which the barrier for electrons subtracts, is unchecked, as are the density, the permittivity and the bonds.", "properties": {}}, "caveats": ["The barriers rest on the dipoles of the film's faces, which the potential and the assumed amount of hydrogen set, and the standard errors leave that out. The potential feels no long-range field, and nothing keeps a film unpolarised. So a stack's barriers are for the film's middle, between faces whose own can differ by 2 eV. An insulator that is grown on a sheet may meet it quite differently, and its screening of the sheet's gap isn't included.", "A stack has a gap if r²SCAN gives it over 0.3 eV at its one k-point. The others are averaged in, and the mean is unsound if they are the majority.", "By our own rule, a cell is partly crystallised if its cations' strongest Bragg peak is over half a perfect crystal's. Glassy ones have 0.15 to 0.4 of it, and some lie between.", "The hybrid's gaps of these glasses can miss those of real films by about 2 eV either way. Silica's is 9.9 eV against a measured 8.9 (Afanas'ev and Stesmans, 2000).", "The quick quench leaves defects in some films, such as molecules of water, or silicon with under four anions."], "this_stack": {"electron_barrier_ev": 3.163, "hole_barrier_ev": 0.129, "r2scan_gap_at_one_k_point_ev": 1.384}, "mean_of_all_stacks": {"electron_barrier_ev": 3.017, "hole_barrier_ev": 0.274, "percent_with_a_gap": 100.0}, "partly_crystallised": false, "strongest_bragg_peak_of_the_cations": 0.311, "closest_pair_across_without_hydrogen": {"atoms": "S–O", "angstrom": 3.03}, "hydrogens_on_no_anion": 0, "oxygens_with_two_or_more_hydrogens": 0, "quench_ps": 13.8, "structure_from_learned_potential": {"lattice_angstrom": [[11.0, 0.0, 0.0], [-5.5, 9.526, 0.0], [0.0, 0.0, 23.98]], "sites_fractional": [["Mo", 0.1559, 0.6675, 0.0527], ["S", 0.8193, 0.3329, 0.9882], ["S", 0.8238, 0.3348, 0.1179], ["Mo", 0.3221, 0.0009, 0.0548], ["S", 0.988, 0.6663, 0.9878], ["S", 0.9888, 0.668, 0.1172], ["Mo", 0.1558, 0.1677, 0.0522], ["S", 0.822, 0.8334, 0.9871], ["S", 0.8232, 0.8352, 0.1171], ["Mo", 0.3215, 0.502, 0.0522], ["S", 0.9891, 0.1682, 0.9868], ["S", 0.9904, 0.1698, 0.1161], ["Mo", 0.49, 0.8354, 0.0529], ["S", 0.1553, 0.5014, 0.9872], ["S", 0.1546, 0.5005, 0.1171], ["Mo", 0.489, 0.3345, 0.0546], ["S", 0.1574, 0.0005, 0.9885], ["S", 0.1533, 0.9995, 0.1176], ["Mo", 0.6552, 0.6678, 0.0527], ["S", 0.3239, 0.3357, 0.9889], ["S", 0.3215, 0.3365, 0.1174], ["Mo", 0.8227, 0.001, 0.0519], ["S", 0.4889, 0.6687, 0.9876], ["S", 0.4871, 0.6679, 0.1165], ["Mo", 0.6555, 0.1668, 0.0541], ["S", 0.3241, 0.838, 0.9899], ["S", 0.3224, 0.8333, 0.1184], ["Mo", 0.8212, 0.4999, 0.0532], ["S", 0.4883, 0.1667, 0.9906], ["S", 0.4885, 0.1675, 0.1199], ["Mo", 0.9883, 0.8338, 0.0522], ["S", 0.6536, 0.4994, 0.9892], ["S", 0.6564, 0.5026, 0.1188], ["Mo", 0.9888, 0.3347, 0.0519], ["S", 0.6556, 0.0021, 0.9877], ["S", 0.6569, 0.0, 0.118], ["La", 0.1161, 0.7812, 0.7138], ["O", 0.2922, 0.4375, 0.6186], ["La", 0.3412, 0.2076, 0.4333], ["O", 0.7191, 0.27, 0.7019], ["Nb", 0.0779, 0.918, 0.3566], ["O", 0.8201, 0.3318, 0.8423], ["O", 0.4663, 0.3113, 0.8782], ["O", 0.28, 0.4493, 0.3003], ["O", 0.5516, 0.7009, 0.3393], ["O", 0.3109, 0.5372, 0.8261], ["O", 0.7386, 0.381, 0.3265], ["Nb", 0.4496, 0.9679, 0.4139], ["O", 0.849, 0.9572, 0.8394], ["La", 0.0716, 0.2108, 0.2984], ["O", 0.5791, 0.6721, 0.2384], ["O", 0.4831, 0.7676, 0.5935], ["O", 0.2188, 0.1404, 0.3456], ["La", 0.3833, 0.3863, 0.7903], ["O", 0.7562, 0.2946, 0.4271], ["La", 0.8311, 0.1318, 0.5613], ["O", 0.2527, 0.5651, 0.5002], ["Nb", 0.7983, 0.1578, 0.6957], ["La", 0.673, 0.9071, 0.2847], ["O", 0.0152, 0.0614, 0.5959], ["La", 0.4385, 0.5918, 0.4291], ["O", 0.2127, 0.6333, 0.6084], ["O", 0.1922, 0.158, 0.2311], ["Nb", 0.9153, 0.9095, 0.6496], ["O", 0.7487, 0.5287, 0.8684], ["O", 0.2993, 0.1239, 0.5441], ["O", 0.9909, 0.8023, 0.6195], ["O", 0.054, 0.9942, 0.4335], ["O", 0.2511, 0.7362, 0.8732], ["O", 0.7409, 0.4669, 0.5978], ["La", 0.7274, 0.4925, 0.693], ["O", 0.6203, 0.9873, 0.3815], ["O", 0.1783, 0.9092, 0.2974], ["O", 0.2011, 0.2992, 0.7269], ["La", 0.5625, 0.279, 0.5597], ["O", 0.3707, 0.7696, 0.4176], ["La", 0.7245, 0.5058, 0.4094], ["O", 0.3018, 0.1277, 0.7801], ["O", 0.3172, 0.8798, 0.783], ["La", 0.8167, 0.951, 0.4191], ["La", 0.1316, 0.4659, 0.6959], ["O", 0.484, 0.3798, 0.2568], ["O", 0.8962, 0.6524, 0.7681], ["O", 0.084, 0.0004, 0.6948], ["Nb", 0.6527, 0.3356, 0.8465], ["La", 0.2495, 0.2054, 0.6417], ["O", 0.9239, 0.942, 0.3322], ["O", 0.5952, 0.3493, 0.7766], ["O", 0.2557, 0.9341, 0.4081], ["O", 0.9414, 0.2749, 0.6436], ["O", 0.2412, 0.3452, 0.4528], ["O", 0.5943, 0.0828, 0.271], ["La", 0.4683, 0.1043, 0.7244], ["O", 0.5838, 0.5865, 0.7425], ["Nb", 0.0763, 0.3563, 0.4671], ["Nb", 0.3369, 0.5873, 0.5721], ["O", 0.8562, 0.1704, 0.3384], ["O", 0.7961, 0.903, 0.5199], ["O", 0.9045, 0.1864, 0.7594], ["O", 0.6769, 0.7054, 0.4457], ["La", 0.7543, 0.7234, 0.8123], ["O", 0.4927, 0.443, 0.3695], ["O", 0.7282, 0.7384, 0.614], ["O", 0.8263, 0.8542, 0.7222], ["O", 0.4965, 0.1378, 0.3679], ["O", 0.3124, 0.9533, 0.6583], ["O", 0.0408, 0.8494, 0.8514], ["O", 0.555, 0.3691, 0.4706], ["O", 0.7803, 0.9974, 0.6473], ["O", 0.1581, 0.7861, 0.522], ["O", 0.3548, 0.6767, 0.7203], ["La", 0.3013, 0.0191, 0.8606], ["O", 0.6196, 0.109, 0.5879], ["La", 0.5848, 0.7775, 0.6896], ["La", 0.3771, 0.137, 0.2756], ["O", 0.9883, 0.3832, 0.5303], ["Nb", 0.7172, 0.2208, 0.3575], ["O", 0.4866, 0.0365, 0.4837], ["O", 0.5053, 0.5808, 0.5308], ["O", 0.5426, 0.8051, 0.8126], ["O", 0.1811, 0.1794, 0.8635], ["O", 0.6257, 0.0052, 0.7314], ["O", 0.9748, 0.7282, 0.3846], ["O", 0.8729, 0.0668, 0.2353], ["Nb", 0.7062, 0.7073, 0.533], ["La", 0.9753, 0.5779, 0.5775], ["La", 0.9909, 0.5886, 0.8455], ["O", 0.5474, 0.1261, 0.8503], ["O", 0.9794, 0.5636, 0.6719], ["Nb", 0.3461, 0.7106, 0.7984], ["Nb", 0.4677, 0.513, 0.2976], ["O", 0.124, 0.5986, 0.7733], ["La", 0.3799, 0.9132, 0.5767], ["La", 0.1352, 0.6879, 0.4353], ["La", 0.7112, 0.0488, 0.8307], ["O", 0.478, 0.2813, 0.6575], ["O", 0.8454, 0.6676, 0.5127], ["O", 0.0661, 0.4534, 0.408], ["O", 0.9399, 0.166, 0.4668], ["La", 0.072, 0.9414, 0.5246], ["La", 0.0487, 0.0795, 0.7821], ["H", 0.2165, 0.2064, 0.1957], ["H", 0.9023, 0.043, 0.2012], ["H", 0.587, 0.6421, 0.2016], ["H", 0.6517, 0.1349, 0.2394], ["H", 0.4469, 0.3415, 0.9132], ["H", 0.1416, 0.1971, 0.8962], ["H", 0.2673, 0.6898, 0.9041], ["H", 0.0096, 0.8803, 0.8834]]}, "structure_after_r2scan": {"lattice_angstrom": [[11.0, 0.0, 0.0], [-5.5, 9.526, 0.0], [0.0, 0.0, 23.98]], "sites_fractional": [["Mo", 0.127, 0.6894, 0.0537], ["S", 0.7912, 0.3547, 0.9882], ["S", 0.7951, 0.3565, 0.1187], ["Mo", 0.2932, 0.0224, 0.0557], ["S", 0.9601, 0.6878, 0.9879], ["S", 0.9599, 0.6891, 0.1185], ["Mo", 0.1268, 0.1891, 0.053], ["S", 0.7932, 0.8547, 0.9878], ["S", 0.794, 0.8559, 0.1181], ["Mo", 0.2935, 0.523, 0.053], ["S", 0.9606, 0.1891, 0.9873], ["S", 0.9607, 0.1906, 0.1176], ["Mo", 0.4609, 0.8565, 0.054], ["S", 0.1268, 0.5232, 0.9878], ["S", 0.1263, 0.5217, 0.1182], ["Mo", 0.4603, 0.3558, 0.0547], ["S", 0.1287, 0.0221, 0.9886], ["S", 0.1242, 0.0218, 0.1191], ["Mo", 0.6263, 0.6887, 0.0535], ["S", 0.2948, 0.3564, 0.9885], ["S", 0.2923, 0.3565, 0.1184], ["Mo", 0.7946, 0.0228, 0.0529], ["S", 0.4604, 0.6904, 0.9881], ["S", 0.4591, 0.6886, 0.1184], ["Mo", 0.6273, 0.1886, 0.0545], ["S", 0.2947, 0.859, 0.9899], ["S", 0.2934, 0.8546, 0.1199], ["Mo", 0.793, 0.5222, 0.0534], ["S", 0.4596, 0.1873, 0.9906], ["S", 0.4612, 0.1895, 0.1205], ["Mo", 0.9602, 0.8551, 0.0529], ["S", 0.6253, 0.5215, 0.9889], ["S", 0.6276, 0.5232, 0.1192], ["Mo", 0.9601, 0.3558, 0.0526], ["S", 0.6271, 0.0229, 0.9884], ["S", 0.6291, 0.0221, 0.1191], ["La", 0.1132, 0.7755, 0.7073], ["O", 0.2832, 0.4175, 0.619], ["La", 0.3542, 0.1788, 0.4427], ["O", 0.7173, 0.2835, 0.6954], ["Nb", 0.108, 0.9109, 0.357], ["O", 0.8161, 0.3367, 0.8406], ["O", 0.4581, 0.3096, 0.8775], ["O", 0.3157, 0.4614, 0.3042], ["O", 0.6122, 0.7052, 0.3455], ["O", 0.319, 0.5461, 0.8335], ["O", 0.7179, 0.3444, 0.3241], ["Nb", 0.4802, 0.9494, 0.42], ["O", 0.841, 0.9674, 0.839], ["La", 0.1045, 0.2157, 0.3057], ["O", 0.5965, 0.69, 0.2388], ["O", 0.4845, 0.7555, 0.5956], ["O", 0.2426, 0.1392, 0.3546], ["La", 0.3794, 0.3921, 0.7874], ["O", 0.809, 0.3121, 0.4234], ["La", 0.8332, 0.1013, 0.5534], ["O", 0.263, 0.5492, 0.5014], ["Nb", 0.778, 0.1598, 0.6781], ["La", 0.7179, 0.9178, 0.2887], ["O", 0.0212, 0.0515, 0.5936], ["La", 0.4447, 0.5575, 0.4352], ["O", 0.2147, 0.6201, 0.6094], ["O", 0.2412, 0.1794, 0.2367], ["Nb", 0.9046, 0.897, 0.6467], ["O", 0.7401, 0.5299, 0.8693], ["O", 0.3212, 0.1032, 0.5444], ["O", 0.9841, 0.7864, 0.6162], ["O", 0.0699, 0.9643, 0.436], ["O", 0.2426, 0.7362, 0.8726], ["O", 0.7292, 0.499, 0.5847], ["La", 0.7235, 0.508, 0.6896], ["O", 0.6578, 0.9856, 0.3858], ["O", 0.2229, 0.9267, 0.2995], ["O", 0.1953, 0.2931, 0.7256], ["La", 0.5673, 0.2633, 0.5661], ["O", 0.4, 0.7513, 0.4178], ["La", 0.7399, 0.4895, 0.4104], ["O", 0.2973, 0.1299, 0.777], ["O", 0.3093, 0.8756, 0.7803], ["La", 0.8269, 0.895, 0.4233], ["La", 0.1168, 0.4477, 0.6928], ["O", 0.523, 0.4057, 0.2532], ["O", 0.8931, 0.6541, 0.765], ["O", 0.0759, 0.9839, 0.6929], ["Nb", 0.6465, 0.3376, 0.8449], ["La", 0.2444, 0.189, 0.6401], ["O", 0.9525, 0.9376, 0.3342], ["O", 0.5921, 0.3524, 0.7747], ["O", 0.2862, 0.9178, 0.413], ["O", 0.9354, 0.2722, 0.6309], ["O", 0.2526, 0.3162, 0.4665], ["O", 0.6084, 0.0698, 0.2759], ["La", 0.4654, 0.1087, 0.7224], ["O", 0.5836, 0.5868, 0.744], ["Nb", 0.0853, 0.3264, 0.4648], ["Nb", 0.3427, 0.5716, 0.5735], ["O", 0.8776, 0.1756, 0.3281], ["O", 0.815, 0.8579, 0.5283], ["O", 0.8909, 0.1828, 0.7434], ["O", 0.6811, 0.6603, 0.4547], ["La", 0.7505, 0.7298, 0.8118], ["O", 0.5101, 0.4264, 0.3682], ["O", 0.7222, 0.7155, 0.6253], ["O", 0.8241, 0.8608, 0.7237], ["O", 0.5228, 0.1248, 0.3799], ["O", 0.3123, 0.9569, 0.6554], ["O", 0.0272, 0.8514, 0.8493], ["O", 0.5728, 0.3497, 0.476], ["O", 0.7825, 0.9849, 0.6408], ["O", 0.1723, 0.7625, 0.522], ["O", 0.347, 0.6484, 0.7217], ["La", 0.2914, 0.0196, 0.8556], ["O", 0.6474, 0.1125, 0.602], ["La", 0.5814, 0.7764, 0.6903], ["La", 0.4306, 0.1734, 0.2914], ["O", 0.9908, 0.3604, 0.5228], ["Nb", 0.7388, 0.2086, 0.3598], ["O", 0.5274, 0.0082, 0.4921], ["O", 0.5139, 0.5636, 0.538], ["O", 0.5386, 0.8102, 0.8034], ["O", 0.1679, 0.1738, 0.8604], ["O", 0.6139, 0.0064, 0.7201], ["O", 0.0049, 0.716, 0.3783], ["O", 0.9165, 0.0635, 0.2336], ["Nb", 0.7194, 0.6527, 0.5409], ["La", 0.9806, 0.5549, 0.5729], ["La", 0.9836, 0.5923, 0.8407], ["O", 0.5424, 0.1287, 0.8491], ["O", 0.9684, 0.5525, 0.6674], ["Nb", 0.3372, 0.7042, 0.7964], ["Nb", 0.5036, 0.5274, 0.3002], ["O", 0.1206, 0.5924, 0.7713], ["La", 0.3796, 0.8933, 0.5774], ["La", 0.1569, 0.668, 0.4331], ["La", 0.7067, 0.0568, 0.8159], ["O", 0.4806, 0.2865, 0.6549], ["O", 0.8785, 0.6493, 0.5037], ["O", 0.1149, 0.4329, 0.4024], ["O", 0.9463, 0.1346, 0.4603], ["La", 0.075, 0.9114, 0.5273], ["La", 0.0365, 0.0789, 0.7749], ["H", 0.2859, 0.2585, 0.2116], ["H", 0.9598, 0.0238, 0.2107], ["H", 0.606, 0.6547, 0.2033], ["H", 0.6694, 0.1341, 0.2476], ["H", 0.4359, 0.3544, 0.9071], ["H", 0.1119, 0.182, 0.8896], ["H", 0.2598, 0.6849, 0.9012], ["H", 0.9963, 0.9002, 0.8741]]}, "definitions": "The barrier for holes is the channel's valence edge less the insulator's, and that for electrons is the insulator's conduction edge less the channel's. By our own rule, the glass's valence edge passes over one filled level for every 20 anions, which in oxides usually puts it 0.2 to 0.7 eV under the highest, and with nitrogen can put it further. Its conduction edge passes over up to as many empty levels that are spread over fewer than ten atoms.", "run_times": ["r²SCAN and HSE06 on the channel in our DFT code, 2 runs (3 to 12 atoms): 8 to 30 s each on 16 vCPUs (AMD EPYC, Intel Xeon).", "melt, quench and vibrations of the glass with PET-MAD, 6 runs (95 atoms): 1,487 to 1,831 s each on 4 vCPUs (AMD EPYC, Intel Xeon).", "r²SCAN relaxation of the glass in our DFT code, 6 runs (95 atoms): 283 to 873 s each on 16 vCPUs (AMD EPYC, Intel Xeon).", "levels of the glass in our DFT code, once with HSE06 and twice with dielectric-dependent PBE0, 6 runs (95 atoms): 254 to 528 s each on 16 vCPUs (AMD EPYC, Intel Xeon).", "melt and quench of the film with PET-MAD, 16 runs (113 atoms): 694 to 1,954 s each on 4 vCPUs (AMD EPYC, Intel Xeon).", "relaxation of the sheet on the film with PET-MAD and D3, 16 runs (149 atoms): 241 to 1,990 s each on 4 vCPUs (AMD EPYC, Intel Xeon).", "r²SCAN+rVV10 relaxation of the stack in our DFT code, 16 runs (149 atoms): 72 to 165 s each on 16 vCPUs (AMD EPYC)."]}